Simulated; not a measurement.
{"formula": "ZrSiS", "space_group": "P4/nmm", "property": "the optical frequencies, with the atoms that move in each", "method": {"name": "lattice dynamics at Γ, starting from the crystal as relaxed in r²SCAN", "program": "our DFT code", "run_in": "r²SCAN", "as_run": ["Our DFT code calculated the vibrations at Γ by perturbation theory in r²SCAN, for the relaxed crystal."], "in_general": "The harmonic frequencies at the zone centre of the primitive cell are calculated in the ground state's own method and magnetic order, for a metal or an insulator. They leave out the longitudinal shift, anharmonicity and the rest of the zone, so they can't show that a crystal is stable. Against 15 or more crystals' measurements, r²SCAN's and HSE06's highest frequency was typically 2 or 3% off, more if soft. Our DFT code gives the force constants, or VASP the forces on displaced atoms, from which our own scripts take them. The scripts impose the crystal's symmetry and the acoustic sum rule, and find the modes."}, "notes": ["Our DFT code calculated the vibrations at Γ by perturbation theory in r²SCAN, for the relaxed crystal."], "structure": {"origin_choice": 2, "cell": {"a": 3.549, "c": 8.145}, "sites": [["Zr", "2c", 0.25, 0.25, 0.2684], ["Si", "2a", 0.75, 0.25, 0], ["S", "2c", 0.25, 0.25, 0.6228]], "relaxed_in": "r²SCAN", "starting_structure": "a measured one from the Crystallography Open Database"}, "values": {"lowest_optical_vibration_at_Γ_in_cm⁻¹": 132, "highest_vibration_at_Γ_without_the_longitudinal_shift_in_cm⁻¹": 344}, "notes_on_the_results": {"notes": ["Optical vibrations at Γ in cm⁻¹, each with the element that has the largest share of its kinetic energy: 132 (×2, 85% Zr), 194 (80% Zr), 196 (×2, 77% Si), 267 (79% S), 280 (×2, 62% S), 302 (80% S), 310 (×2, 66% S), 312 (100% Si), 340 (×2, 72% Si), 344 (77% Si).", "Each element's frequency in cm⁻¹, if one of its atoms moved in every primitive cell, all in step, with the other atoms held, as a root mean square over sites and directions: Zr 186, Si 282 and S 266. That leaves out the forces between an atom and its own copies, the nearest 3.5 Å away, so an atom that moved alone could be far faster. The root mean square of all the frequencies at Γ, with the three acoustic ones as zero, is 248 cm⁻¹."]}, "run_times": {"this_calculation": ["Our DFT code, r²SCAN DFPT Γ-point phonons with their ground state (6 atoms, 800 k-points): 42 s on 16 vCPUs (AMD EPYC)."]}}